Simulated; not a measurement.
{"material": "amorphous SiO₂/largely crystalline HfO₂ with an oxide layer of 75% Pb and 25% Sc", "family": "dipole layers between amorphous silica and largely crystalline hafnia", "design": {"dopant": "Sc", "codopant": "Pb", "share": 75}, "added_cations_1e14_per_cm2": {"Pb": 5.44, "Sc": 1.81}, "method": "Learned potentials made this structure. NEP89 quenched the two films, and PET-MAD relaxed them, and then, with every mass set to 25 u, melted the middle of the stack at 5000 K, held it at 3200 K for 4.5 ps, cooled it to 1400 K in 9 ps and then to 100 K, and relaxed it. r²SCAN at 500 eV (PAW, Γ point, dipole correction) then relaxed it for up to 12 steps, towards 0.12 eV/Å. Atoms tagged 0 stayed where the potentials put them, and those tagged 2 moved as one body. The undoped stacks' and crystalline oxides' values were calculated beforehand in the DFT code, with the same PAW files. A threshold shift is the vacuum step of a blank, which is the same stack with a layer of HfO₂, less this stack's.", "check_against_measurements": "This method missed its check: for six elements, differences between mean shifts were 0.32 V off, where 0.25 was allowed and predicting no change gives 0.44. That supports a large change's direction, and not its size. The other quantities are unchecked. No measured shift was compared for Pb. Measured with Sc alone, in other stacks: −0.05 V for a whole film of its oxide, with fixed charge taken out (Adachi et al., ECS Transactions 11(4), 157, 2007).", "limits": "There is no silicon channel, gate metal or fixed charge, and the layer was put at the interface by hand. The potentials have no explicit long-range electrostatics. PET-MAD's energies favour large dipoles more than r²SCAN's do, so it probably exaggerates differences between layers. The slab's free faces can set its gap. The melt's height is fixed by an assumed volume for each oxide, which the added thickness mostly repeats.", "note": "This is one small glass. Its step scatters from glass to glass by 0.6 to 1.2 V, depending on the layer, so only the mean of many is a prediction. A state's shares are as the DFT code divides it among the atoms, and another division would give other shares.", "zero_of_the_shifts": "The blank only adds HfO₂ to HfO₂, which should shift nothing, yet its vacuum step lies 0.26 ± 0.05 V from that of the stack with no layer, for an unknown cause. So the zero of these shifts is unsure by about that much, and those from the blank were mostly more negative than the measured ones.", "threshold_shift_of_all_cells_V": {"mean": -0.781, "standard_error": 0.069, "cells": 127, "mean_from_the_stack_with_no_layer": -0.507}, "r2SCAN": {"vacuum_step_hafnia_less_silica_eV": -0.645, "slab_gap_eV": 3.41, "highest_filled_state_shares": {"O": 0.75, "Si": 0.01, "Hf": 0.01, "Sc": 0.01, "Pb": 0.22}, "lowest_empty_state_shares": {"O": 0.44, "Si": 0.02, "Hf": 0.07, "Sc": 0.01, "Pb": 0.46}, "threshold_shift_V": -1.146, "largest_force_left_eV_per_angstrom": 0.075, "dopants": {"Pb": {"effective_coordination_number": 3.59, "oxygen_bond_angstrom": 2.359, "share_of_its_oxygens_on_Si": 0.07, "share_of_its_oxygens_on_Hf": 0.87}, "Sc": {"effective_coordination_number": 5.52, "oxygen_bond_angstrom": 2.118, "share_of_its_oxygens_on_Si": 0.09, "share_of_its_oxygens_on_Hf": 0.82}}, "Si_O_Si_bridges": 47, "oxygens_on_one_Si": 2, "O_O_bonds": 0}, "structure_from_the_learned_potentials": {"cell_angstrom": [10.5, 10.5, 29.0], "elements": "O O Si O Si O Si O O O O Si O Si O O Si O O O O O O Si O O O O Si O O O Si Si Si O O Si O O Si O Si O O Si Si O O Si O Si Si O Si Si O O O O O O O O O O O Si O O Si Si Hf O O Hf O Hf Hf O O O O O O Hf O Hf O O O O O Hf Hf O Hf Hf O O Hf Hf O O Hf Hf Hf O O Hf O Hf O O O O O O Hf Hf O O O Hf O Hf O O O O O O O O O O O O Hf O O O Hf Hf Sc O Pb Sc O Pb O Pb O O Pb O O O Pb O Pb", "tags": "11100011000100101010111111001111011110100100110001010000101110011011010122222211221222221121222212211121121121211122221212121121112111112112112111111111111111111", "positions_angstrom": [[6.998, 2.632, 10.161], [3.342, 5.637, 9.746], [0.026, 5.535, 11.829], [10.055, 2.446, 8.797], [4.059, 4.326, 5.847], [10.076, 6.903, 7.638], [2.42, 6.661, 10.569], [8.076, 1.305, 12.224], [9.13, 8.247, 5.76], [6.52, 6.773, 7.602], [8.006, 0.011, 5.692], [4.401, 8.794, 10.406], [5.602, 4.932, 5.781], [1.937, 6.441, 5.539], [1.349, 7.373, 9.569], [5.473, 0.71, 6.429], [6.423, 5.325, 11.876], [7.048, 4.171, 7.834], [7.31, 6.693, 12.073], [9.766, 10.467, 7.545], [9.002, 0.352, 9.983], [5.611, 7.986, 9.766], [3.714, 9.528, 9.119], [3.078, 0.515, 9.136], [4.76, 3.524, 9.197], [9.783, 6.935, 11.496], [3.003, 5.303, 5.001], [2.064, 6.485, 7.164], [8.991, 0.108, 11.567], [7.188, 3.9, 12.404], [1.942, 3.536, 9.178], [5.123, 5.411, 12.795], [3.913, 1.186, 6.273], [8.354, 7.626, 11.24], [6.335, 3.858, 9.294], [4.852, 9.871, 11.545], [1.633, 5.925, 11.778], [9.46, 9.825, 6.055], [6.405, 5.17, 10.251], [7.665, 1.368, 7.886], [1.809, 9.397, 5.796], [8.085, 7.753, 9.631], [6.841, 5.403, 6.778], [6.835, 9.361, 7.805], [8.38, 9.14, 11.872], [0.5, 3.25, 9.882], [6.793, 7.977, 8.66], [0.389, 10.054, 5.271], [3.007, 0.001, 5.564], [4.291, 0.893, 11.657], [3.948, 2.685, 5.554], [3.364, 4.275, 8.884], [1.074, 7.456, 7.999], [0.328, 6.162, 5.234], [9.141, 1.09, 8.561], [9.542, 6.713, 6.112], [2.752, 0.852, 12.33], [3.537, 4.511, 7.327], [3.991, 1.382, 10.154], [5.458, 1.834, 12.267], [10.279, 4.566, 10.507], [3.166, 1.264, 7.719], [1.465, 8.93, 7.359], [0.833, 2.419, 11.244], [3.364, 7.819, 11.164], [2.218, 7.992, 5.034], [0.063, 0.14, 12.108], [6.941, 2.407, 11.785], [8.254, 5.712, 5.998], [1.64, 0.374, 9.908], [6.946, 0.243, 6.935], [1.346, 0.905, 11.435], [9.872, 8.824, 23.562], [2.868, 2.327, 21.993], [8.117, 4.731, 23.989], [8.12, 0.916, 22.474], [9.866, 2.329, 21.99], [4.619, 0.916, 22.477], [4.478, 5.125, 18.223], [8.132, 1.144, 20.243], [2.868, 7.574, 21.977], [1.12, 9.968, 23.994], [8.391, 3.015, 15.451], [8.123, 9.973, 23.994], [9.87, 5.047, 22.174], [6.37, 8.825, 23.566], [6.368, 10.301, 22.184], [1.121, 6.162, 22.457], [2.859, 1.032, 18.49], [0.914, 3.61, 16.012], [4.616, 9.972, 23.999], [1.188, 8.884, 20.081], [9.875, 7.575, 21.974], [2.87, 3.58, 23.575], [6.369, 3.583, 23.57], [8.117, 2.287, 23.946], [2.873, 2.56, 19.813], [9.868, 3.581, 23.572], [9.871, 10.301, 22.178], [6.288, 1.265, 18.325], [4.652, 10.312, 18.723], [8.136, 0.034, 18.507], [4.621, 2.285, 23.95], [8.094, 3.754, 20.014], [6.207, 7.546, 19.848], [1.12, 0.916, 22.472], [9.892, 2.67, 19.781], [1.15, 6.397, 20.418], [1.119, 7.526, 23.932], [10.069, 7.565, 19.915], [1.12, 4.725, 23.99], [1.107, 4.765, 17.802], [8.489, 5.734, 16.262], [4.566, 8.819, 20.105], [6.37, 5.048, 22.169], [8.122, 7.532, 23.928], [6.365, 2.327, 21.99], [2.871, 5.045, 22.176], [2.838, 7.587, 19.854], [8.12, 6.165, 22.455], [2.738, 6.158, 18.362], [4.621, 4.729, 23.99], [8.132, 6.713, 20.198], [2.869, 8.823, 23.564], [1.091, 1.216, 20.338], [6.882, 2.247, 16.48], [1.115, 2.282, 23.947], [4.555, 6.316, 20.272], [6.634, 9.2, 18.73], [1.172, 3.711, 19.717], [6.372, 7.578, 21.976], [5.336, 2.659, 15.402], [9.753, 3.896, 18.091], [4.217, 5.372, 16.185], [10.013, 1.221, 18.283], [8.041, 0.504, 16.562], [4.623, 7.532, 23.928], [6.212, 6.29, 18.284], [6.398, 2.652, 19.855], [2.869, 10.3, 22.181], [2.938, 8.96, 18.273], [4.655, 1.168, 20.331], [4.62, 6.164, 22.455], [1.12, 10.344, 18.699], [9.696, 4.518, 15.222], [10.199, 4.972, 13.298], [2.965, 8.873, 16.08], [8.145, 5.183, 18.318], [0.904, 6.103, 16.017], [9.746, 7.591, 16.358], [6.592, 3.743, 17.847], [3.307, 1.898, 16.113], [1.138, 10.08, 16.664], [9.584, 9.154, 18.7], [6.039, 5.025, 14.91], [4.661, 3.697, 19.788], [2.966, 3.602, 17.895], [4.477, 10.443, 16.65], [10.134, 1.226, 15.758], [10.114, 6.418, 18.281], [2.426, 5.134, 14.67]]}, "structure_after_r2SCAN": {"cell_angstrom": [10.5, 10.5, 29.0], "elements": "O O Si O Si O Si O O O O Si O Si O O Si O O O O O O Si O O O O Si O O O Si Si Si O O Si O O Si O Si O O Si Si O O Si O Si Si O Si Si O O O O O O O O O O O Si O O Si Si Hf O O Hf O Hf Hf O O O O O O Hf O Hf O O O O O Hf Hf O Hf Hf O O Hf Hf O O Hf Hf Hf O O Hf O Hf O O O O O O Hf Hf O O O Hf O Hf O O O O O O O O O O O O Hf O O O Hf Hf Sc O Pb Sc O Pb O Pb O O Pb O O O Pb O Pb", "tags": "11100011000100101010111111001111011110100100110001010000101110011011010122222211221222221121222212211121121121211122221212121121112111112112112111111111111111111", "positions_angstrom": [[7.012, 2.632, 10.137], [3.37, 5.677, 9.701], [0.048, 5.559, 11.71], [10.055, 2.446, 8.797], [4.059, 4.326, 5.847], [10.076, 6.903, 7.638], [2.454, 6.687, 10.543], [8.1, 1.333, 12.199], [9.13, 8.247, 5.76], [6.52, 6.773, 7.602], [8.006, 0.011, 5.692], [4.416, 8.808, 10.412], [5.602, 4.932, 5.781], [1.937, 6.441, 5.539], [1.376, 7.404, 9.559], [5.473, 0.71, 6.429], [6.462, 5.364, 11.809], [7.048, 4.171, 7.834], [7.366, 6.718, 12.025], [9.766, 10.467, 7.545], [9.017, 0.347, 9.975], [5.622, 7.994, 9.775], [3.722, 9.534, 9.124], [3.091, 0.522, 9.136], [4.772, 3.544, 9.214], [9.841, 6.989, 11.432], [3.003, 5.303, 5.001], [2.064, 6.485, 7.164], [9.019, 0.134, 11.562], [7.212, 3.937, 12.342], [1.97, 3.534, 9.165], [5.142, 5.476, 12.676], [3.913, 1.186, 6.273], [8.4, 7.662, 11.208], [6.352, 3.866, 9.289], [4.856, 9.896, 11.544], [1.66, 5.919, 11.714], [9.46, 9.825, 6.055], [6.469, 5.205, 10.188], [7.665, 1.368, 7.886], [1.809, 9.397, 5.796], [8.105, 7.796, 9.606], [6.841, 5.403, 6.778], [6.835, 9.361, 7.805], [8.426, 9.162, 11.876], [0.513, 3.273, 9.842], [6.793, 7.977, 8.66], [0.389, 10.054, 5.271], [3.007, 0.001, 5.564], [4.315, 0.928, 11.637], [3.948, 2.685, 5.554], [3.382, 4.29, 8.887], [1.074, 7.456, 7.999], [0.328, 6.162, 5.234], [9.141, 1.09, 8.561], [9.542, 6.713, 6.112], [2.773, 0.924, 12.305], [3.537, 4.511, 7.327], [4.023, 1.39, 10.128], [5.485, 1.864, 12.23], [10.3, 4.629, 10.366], [3.166, 1.264, 7.719], [1.465, 8.93, 7.359], [0.829, 2.471, 11.228], [3.381, 7.838, 11.174], [2.218, 7.992, 5.034], [0.091, 0.177, 12.096], [6.966, 2.437, 11.764], [8.254, 5.712, 5.998], [1.652, 0.415, 9.904], [6.946, 0.243, 6.935], [1.361, 0.961, 11.423], [10.064, 8.885, 23.176], [3.06, 2.387, 21.607], [8.309, 4.791, 23.603], [8.313, 0.977, 22.088], [10.058, 2.39, 21.604], [4.811, 0.977, 22.091], [4.661, 5.178, 17.944], [8.336, 1.196, 19.857], [3.061, 7.635, 21.591], [1.312, 10.029, 23.608], [8.557, 3.071, 15.196], [8.315, 10.034, 23.609], [10.062, 5.108, 21.788], [6.563, 8.886, 23.18], [6.561, 10.362, 21.798], [1.314, 6.223, 22.071], [3.058, 1.086, 18.102], [1.132, 3.586, 15.753], [4.809, 10.033, 23.613], [1.374, 8.95, 19.685], [10.067, 7.636, 21.588], [3.063, 3.641, 23.189], [6.562, 3.644, 23.184], [8.31, 2.348, 23.56], [3.072, 2.596, 19.45], [10.06, 3.642, 23.186], [10.064, 10.362, 21.792], [6.484, 1.31, 17.966], [4.857, 10.357, 18.341], [8.335, 0.08, 18.109], [4.814, 2.346, 23.564], [8.288, 3.809, 19.659], [6.399, 7.609, 19.461], [1.312, 0.976, 22.086], [10.075, 2.718, 19.402], [1.335, 6.463, 20.041], [1.312, 7.587, 23.546], [10.263, 7.631, 19.528], [1.312, 4.785, 23.604], [1.319, 4.818, 17.49], [8.637, 5.833, 15.984], [4.757, 8.872, 19.72], [6.562, 5.109, 21.783], [8.315, 7.593, 23.542], [6.557, 2.388, 21.604], [3.064, 5.106, 21.79], [3.017, 7.66, 19.47], [8.313, 6.226, 22.069], [2.91, 6.214, 18.022], [4.814, 4.79, 23.605], [8.323, 6.761, 19.803], [3.062, 8.884, 23.179], [1.284, 1.261, 19.947], [7.03, 2.293, 16.147], [1.308, 2.342, 23.561], [4.744, 6.373, 19.885], [6.836, 9.254, 18.367], [1.361, 3.748, 19.359], [6.564, 7.638, 21.59], [5.505, 2.776, 15.08], [9.934, 3.977, 17.729], [4.348, 5.457, 15.905], [10.205, 1.284, 17.882], [8.211, 0.541, 16.178], [4.816, 7.592, 23.542], [6.391, 6.354, 17.908], [6.591, 2.705, 19.489], [3.062, 10.36, 21.795], [3.125, 9.02, 17.887], [4.844, 1.211, 19.947], [4.813, 6.224, 22.069], [1.32, 10.4, 18.298], [9.874, 4.55, 15.061], [10.202, 4.917, 13.114], [3.18, 8.931, 15.675], [8.33, 5.263, 18.004], [1.049, 6.064, 15.661], [9.954, 7.646, 15.961], [6.751, 3.802, 17.518], [3.48, 1.96, 15.768], [1.341, 10.153, 16.26], [9.772, 9.199, 18.292], [6.213, 5.18, 14.782], [4.852, 3.747, 19.487], [3.194, 3.649, 17.571], [4.694, 10.492, 16.274], [10.316, 1.293, 15.395], [10.345, 6.486, 17.913], [2.626, 5.067, 14.37]]}, "run_times": ["melt and quench of 2 cells with the learned potential PET-MAD, 64 runs (161 atoms): 2,574 to 8,389 s each on 4 vCPUs (AMD EPYC, Intel Xeon).", "r²SCAN relaxation, 128 runs (161 atoms): 114 to 1,259 s each on 16 vCPUs (AMD EPYC, Intel Xeon).", "HSE06 single point, 4 runs (161 atoms): 429 to 962 s each on 16 vCPUs (AMD EPYC, Intel Xeon)."]}